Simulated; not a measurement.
{"formula": "Pd8BiTe2", "space_group": "Cm", "property": "plasma frequency and Fermi velocity", "method": {"name": "r²SCAN", "program": "The DFT code and BoltzTraP2 26.3.1", "known_error": "In our tests on 28 metals, its plasma frequencies missed the measured ones by 13% in the median and were mostly too high, most of all in the magnets Fe and FeSn, at 1.7 and 2.6 times the measured."}, "notes": ["BoltzTraP2 interpolated the bands from 844 irreducible k-points. The sums over the Fermi surface are at 300 K, without spin–orbit coupling. The plasma frequency is Drude's, unscreened. All electrons are taken to have one mean free path λ, which isn't calculated. Correlations that make electrons heavier are left out."], "structure": {"cell": {"a": 7.461, "b": 13.342, "c": 4.722, "beta": 123.86}, "sites": [["Pd", "2a", 0, 0, 0], ["Pd", "2a", 0.2606, 0, 0.7464], ["Pd", "4b", 0.1315, 0.3809, 0.9402], ["Pd", "4b", 0.3331, 0.1771, 0.1369], ["Pd", "4b", 0.3648, 0.3057, 0.6652], ["Bi", "2a", 0.5995, 0, 0.4176], ["Te", "4b", 0.0802, 0.1602, 0.38]], "relaxed_in": "r²SCAN", "starting_structure": "a calculated one from the Alexandria database"}, "values": {"plasma_frequency_eV": 3.42, "rms_fermi_velocity_1e5_m_per_s": 4.11, "resistivity_times_mean_free_path_1e-16_ohm_m2": 18.4, "lowest_plasma_frequency_eV": 2.92, "highest_plasma_frequency_eV": 3.89, "resistivity_times_mean_free_path_along_best_axis_1e-16_ohm_m2": 14.4, "resistivity_times_mean_free_path_along_worst_axis_1e-16_ohm_m2": 25.0}, "ground_state": {"method": "r²SCAN", "program": "dft", "energy_above_hull_meV_per_atom": 18, "magnetic_order": "none"}, "notes_on_the_results": {"notes": ["The plasma frequency is 3.89 eV at 8° from the normal to the ab plane, 3.38 at 8° from a and 2.92 along b, with a root mean square of 3.42. On their own k-mesh, these sums have 0.47 states per eV and atom at the Fermi level.", "The resistivity times λ is 14.4 × 10⁻¹⁶ Ω m² at 10° from the normal to the ab plane, 18.7 at 10° from a and 25.0 along b, with a harmonic mean of 18.4."]}, "run_times": {"this_property": ["r²SCAN single point with band energies, 5 runs (11 atoms, 240 k-points): from 39 s (bands at 844 k-points) to 93 s (bands at 320 k-points) on 16 vCPUs, summing to 5.0 min.", "BoltzTraP2, band interpolation and Boltzmann transport, 3 runs (11 atoms, 5 bands): from 2 s (124 irreducible k-points) to 5 s (844 irreducible k-points) on 4 vCPUs (Intel Xeon), summing to 10 s.", "Together these used 80 vCPU-minutes."]}}